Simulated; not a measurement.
{"formula": "LaBiCu2O2Se2", "space_group": "P4mm", "property": "point defect", "of": {"defect": "F on Se's site", "site": ["Se", "1b", 0.5, 0.5, 0.8223]}, "method": {"name": "HSE06 supercell at one k-point, with the atoms held where r²SCAN left them after a search in PBEsol, and corrected for its size", "program": "VASP 6.6.1, with our DFT code for the band gap and the permittivities, and pydefect 0.10.1 for the correction"}, "notes": ["Only the nearest neighbours are listed, so longer bonds may be left out.", "A shallow level's depth isn't the hybrid's own, since the model takes its mass and permittivity from the study in r²SCAN.", "The remaining notes are on the crystal's structure and ground state.", "r²SCAN binds monovalent Cu in oxides too weakly against divalent Cu and the metal, by about 0.1 eV for each Cu atom in our test against measurement. So it makes Cu₂O unstable against CuO and Cu, though the real one is stable.", "The ground state's two gaps alone don't show whether spin–orbit coupling has inverted the bands.", "r²SCAN puts Cu's and Ag's filled d levels too high, so such a compound's gap is typically 0.6 to 1.1 eV too narrow, and can close.", "With spin–orbit coupling a gap in r²SCAN is usually too narrow, unless the bands are inverted, so it needn't be nearer the real one than the gap without."], "caution": "Some of these results are doubtful; see the notes after them.", "values": {"host_band_gap_eV": 1.01, "stable_charges": [1, 0], "transition_levels": [{"charges": "+1/0", "above_valence_band_eV": 1.01, "below_conduction_band_eV": 0.0, "kind": "shallow donor"}]}, "structure": {"cell": {"a": 3.994, "c": 8.902}, "sites": [["La", "1a", 0, 0, 0], ["Bi", "1b", 0.5, 0.5, 0.2795], ["Cu", "2c", 0.5, 0, 0.6483], ["O", "2c", 0.5, 0, 0.1498], ["Se", "1a", 0, 0, 0.4843], ["Se", "1b", 0.5, 0.5, 0.8223]], "relaxed_in": "r²SCAN", "starting_structure": "a calculated one from the Open Quantum Materials Database"}, "ground_state": {"method": "r²SCAN", "program": "our DFT code", "energy_above_hull_meV_per_atom": 8, "magnetic_order": "none"}, "notes_on_the_results": {"notes": ["Charges from +1 to −1 were calculated, in a supercell of 64 atoms whose images lie 11.3 Å apart. There, at one mean-value k-point, away from Γ, VASP relaxed 13 defect structures with PBEsol, and then, with r²SCAN, the best at each charge that the defect held. A relaxation stops, often at its first step in the second functional, once it is predicted to gain under 4 meV more in the first or 8 meV in the second, and that gain is counted. One that runs out of steps may have up to 50 meV left. The size correction (after Kumagai and Oba) uses a static permittivity of 23 to 63 by axis, from our DFT code's perturbation theory with r²SCAN. That functional gives this crystal a direct gap of only 0.48 eV, so the permittivity is a rough one, from a coarse k-mesh that avoids the points of high symmetry. Of two sites it is on the one that is lowest at a charge of +1, by 0.71 eV in PBEsol. Its other charges were started only there, and on another site its levels may differ.", "VASP then ran HSE06 on four of the defect's structures and on the perfect cell, with the atoms held. Those are the states that were stable in r²SCAN or might become so, and the hybrid hasn't tested any other charge. The valence-band top is the perfect cell's highest level, moved by r²SCAN's step from its k-point to the true top, and the gap of 1.0 eV is HSE06's by our DFT code. These values leave out spin–orbit coupling, which narrows the ground state's gap by 0.22 eV.", "As the Fermi level rises through the gap, the defect's charge goes from +1 to 0. (+1/0) is shallow: no deeper state of its electron was found, and a hydrogen-like model with a calculated band mass of 0.2 free-electron masses binds it by under 0.01 eV. No negative state was found to be stable in the gap (though the crossing (+1/−1) lies only 0.27 eV inside the conduction band).", "Counting from the valence-band top, the study from r²SCAN's energies, in the same gap, has (+1/0) shallow, under 0.01 eV from the conduction-band bottom by a hydrogen-like model.", "At a charge of +1, it has 4 La at 2.60 to 3.19 Å and 4 O at 2.74 to 3.15 Å, where Se had 4 Cu at 2.53 Å and 4 La at 3.24 Å (of which 4 Cu are now 3.46 to 3.94 Å away), and lies 0.8 Å off the site.", "These further numbers aren't settled. Another state at a charge of 0 isn't counted, since some of the charge is in a band. If it is counted, then by HSE06's own states, at +1, 0 and −1, (+1/0) lies 0.49 eV inside the conduction band. The energy of so spread an electron depends on the cell. At its one k-point, the perfect crystal's lowest empty level lies 0.71 eV above the conduction-band bottom, and the electron gains up to 0.12 eV by exchange with itself."], "on_the_method": {"known_error": "Twenty donors' levels were 0.13 eV from measured ones on average, but the eight deeper than 0.1 eV were 0.3 off and the worst 1.2."}}, "run_times": {"this_property": ["Our DFT code, r²SCAN single point, 2 runs (8 atoms): 7 s (64 k-points) and 7 s (294 k-points) on 4 vCPUs (AMD EPYC).", "Our DFT code, HSE06 single point with band energies (8 atoms, 147 k-points, bands at 1 k-point): 56 s on 16 vCPUs (AMD EPYC).", "Our DFT code, r²SCAN single point with band energies (8 atoms, 128 k-points, bands at 4 k-points): 9 s on 4 vCPUs (AMD EPYC).", "Our DFT code, r²SCAN DFPT permittivity and Born charges with their ground state (8 atoms, 64 k-points): 4.7 min on 4 vCPUs (AMD EPYC).", "Our DFT code, r²SCAN DFPT Γ-point phonons with their ground state (8 atoms, 64 k-points): 21 min on 4 vCPUs (AMD EPYC).", "pydefect, finite-size charge corrections, 13 runs: 2 to 3 s each on 4 vCPUs, summing to 30 s.", "Its runs, timed or not, include those on the perfect crystal, and the semilocal search for the defect's structures."]}}